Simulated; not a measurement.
{"formula": "Tl2Zr(PO4)2", "space_group": "P-3", "property": "relaxed structure and formation energy", "method": {"name": "r²SCAN", "program": "our DFT code", "known_error": "On oxides and halides in our tests, it missed measured formation enthalpies by 0.07 eV per atom and volumes by 1% on average. Its competing phases and elements may have used any of our builds. Put on one zero, their energies agreed within 0.13 meV per atom in nine of ten, but about one magnetic run in fifty ended in another state."}, "notes": ["A learned potential took the relaxation's first steps, and DFT finished it. No distortion of lower symmetry was looked for, except any that an order of spins or orbitals brings, so the crystal may be unstable against one.", "The values with spin–orbit coupling rest on a further run, with no atom moved. All the others leave it out. In our tests on six compounds, our DFT code and VASP differed by 0.01 eV per atom on average in the coupling's effect on the formation energy.", "The hull is built from a list of measured and predicted phases of these elements, in the same method. Most of those were relaxed by a learned potential and then loosely by DFT, which in a few left the potential's cell as it was.", "In our tests the cohesive energies of 22 transition metals missed by 0.4 eV per atom on average, and a compound carries its elements' errors in proportion.", "Without spin–orbit coupling, which lowers free atoms of Tl, Pb, Bi and Po, the cohesive energy is too high.", "A label such as O1 counts that element's sites, in the structure's order.", "Our list of phases has no other structure of this formula, so none was compared.", "The gap in r²SCAN is typically 20 to 30% too narrow, by our tests.", "With spin–orbit coupling a gap in r²SCAN is usually too narrow, so it needn't be nearer the real one than the gap without."], "structure": {"cell": {"a": 5.23, "c": 9.323}, "sites": [["Tl", "2d", "1/3", "2/3", 0.3549], ["Zr", "1a", 0, 0, 0], ["P", "2d", "1/3", "2/3", 0.8133], ["O", "2d", "1/3", "2/3", 0.6503], ["O", "6g", 0.097, 0.3613, 0.8702]], "relaxed_in": "r²SCAN", "before_relaxation": {"source": "a calculated one, made by putting other elements into a structure from the Materials Project or the Crystallography Open Database and relaxing it with the learned potential PET-OMat", "space_group": "P-3", "cell": {"a": 5.334, "c": 9.341}, "sites": [["Tl", "2d", "1/3", "2/3", 0.3513], ["Zr", "1a", 0, 0, 0], ["P", "2d", "1/3", "2/3", 0.8127], ["O", "2d", "1/3", "2/3", 0.6485], ["O", "6g", 0.1121, 0.36, 0.8701]]}}, "values": {"formation_energy_eV_per_atom": -2.467, "energy_above_hull_meV_per_atom": 16, "cohesive_energy_eV_per_atom": 5.49, "band_gap_eV": 4.41, "gap_is_direct": false, "least_direct_gap_eV": 4.44, "density_g_per_cm3": 5.19, "volume_Å3_per_atom": 16.99, "magnetic_order": "none", "formation_energy_with_spin_orbit_eV_per_atom": -2.438, "band_gap_with_spin_orbit_eV": 4.23, "least_direct_gap_with_spin_orbit_eV": 4.26, "dimensions_of_bonding": 3, "is_polar": false, "nearest_neighbours_Å": {"P–O": 1.52, "Zr–O": 2.08, "Tl–O": 2.75}, "neighbours": {"Tl": "7 O (1 at 2.75, 3 at 3.02 and 3 at 3.03 Å)", "Zr": "6 O at 2.08 Å [ZrO₆ octahedron]", "P": "4 O (1 at 1.52 and 3 at 1.54 Å)", "O1": "1 P at 1.52 Å and 4 Tl (1 at 2.75 and 3 at 3.02 Å)", "O2": "1 P at 1.54 Å, 1 Zr at 2.08 Å (P–O–Zr 148°) and 1 Tl at 3.03 Å"}, "lowest_mixture_of_other_formulas": [{"formula": "TlZr2(PO4)3", "space_group": "R-3c", "share_of_atoms": 0.692, "formation_energy_eV_per_atom": -2.84, "structure_is_by_analogy": true}, {"formula": "Tl3PO4", "space_group": "P6_3", "share_of_atoms": 0.308, "formation_energy_eV_per_atom": -1.68, "structure_is_from": "the Materials Project"}], "energy_above_that_mixture_meV_per_atom": 16}, "notes_on_the_results": {"notes": ["Through its 7 O, Tl shares edges with 3 Tl and 3 P, and corners with 6 Tl, 3 Zr and 1 P. Through its 6 O, Zr shares corners with 6 Tl and 6 P. Through its 4 O, P shares edges with 3 Tl, and corners with 1 Tl and 3 Zr.", "The formation energy is relative to hcp Tl, ω-Zr (lower in r²SCAN than its usual form), black P (measured enthalpies usually start from red P or else from white P, which lies higher) and O₂ molecules.", "No moments survive from a start with parallel spins.", "The band gap is indirect, from a point near k = (0.33, 0.25, 0.17) to M. The least direct gap lies at M. Here k is in the reciprocal axes of the conventional cell."]}, "run_times": {"relaxation_and_ground_state": ["Our DFT code, r²SCAN single point, 2 runs (13 atoms): 8 s (36 k-points) and 20 s (48 k-points, spin-polarised) on 4 vCPUs (Intel Xeon).", "Our DFT code, r²SCAN relaxation (13 atoms, 48 k-points, 8 steps): 30 s on 4 vCPUs (Intel Xeon).", "Our DFT code, r²SCAN relaxation (13 atoms, 196 k-points, 2 steps): 9 s on 16 vCPUs (Intel Xeon).", "Our DFT code, r²SCAN single point with band energies, 2 runs (13 atoms, 48 k-points): 22 s (bands at 54 k-points) and 26 s (bands at 57 k-points) on 4 vCPUs (Intel Xeon).", "Our DFT code, r²SCAN+SOC single point with band energies, 2 runs (13 atoms, 36 k-points): 9 s (bands at 11 k-points) and 13 s (with a search for the band edges over many further k-points) on 16 vCPUs (Intel Xeon).", "Together these used 15 vCPU-minutes."]}}